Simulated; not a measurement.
{"material": "amorphous Si₆₇B₁₉Al₈Ca₆ oxynitride with 55% N", "nominal_atomic_percent": {"Al": 3.31, "B": 7.87, "Ca": 2.48, "N": 32.23, "O": 26.37, "Si": 27.74}, "how_its_cells_were_made": "The learned potential PET-MAD-S 1.6 cooled 6 melts of about 99 atoms (starting temperature 3800 to 4400 K) at 110 to 120 K/ps, with its pressure corrected to DFT's, to 45% of their starting temperature, and then to 300 K in a few ps. VASP, in r²SCAN+rVV10 without spin, then relaxed each glass's atoms and volume at 0 K. Springs kept the hot anions from pairing. So fast a quench leaves more disorder than a real glass has, and the composition may really crystallise or unmix.", "cell": "Number 5 of 6. One cell's values scatter about the glass's.", "atoms_in_the_cell": {"Al": 3, "B": 8, "Ca": 2, "N": 31, "O": 26, "Si": 27}, "structure": {"method": "A learned potential's quench, last relaxed in r²SCAN+rVV10 by our DFT code.", "cubic_cell_side_angstrom": 10.452, "positions_angstrom": {"Al": [[7.76, 2.04, 5.61], [10.16, 9.91, 9.16], [6.12, 7.79, 4.46]], "B": [[6.14, 5.85, 6.42], [4.19, 7.61, 2.22], [9.14, 8.21, 0.47], [4.14, 7.91, 9.99], [5.21, 9.45, 8.55], [8.77, 5.85, 6.47], [3.78, 6.8, 5.93], [3.35, 0.18, 7.57]], "Ca": [[6.76, 6.52, 9.6], [8.02, 9.05, 7.19]], "N": [[1.8, 0.1, 2.68], [8.93, 5.56, 9.56], [10.01, 5.2, 6.11], [0.41, 3.47, 3.56], [6.5, 8.95, 8.96], [4.81, 10.36, 7.45], [8.01, 8.1, 4.03], [7.3, 0.4, 3.02], [5.8, 5.16, 7.68], [3.45, 4.19, 8.9], [6.37, 9.43, 5.34], [2.5, 2.25, 4.87], [3.09, 6.72, 2.69], [2.82, 7.71, 5.21], [5.22, 6.73, 5.73], [8.37, 9.47, 0.77], [9.72, 8.16, 9.6], [3.1, 5.94, 6.85], [4.75, 4.88, 1.13], [0.97, 9.85, 5.12], [3.65, 10.33, 5.04], [0.54, 7.72, 3.47], [2.81, 1.52, 7.73], [9.05, 5.6, 3.6], [9.16, 7.11, 1.42], [6.27, 2.71, 1.89], [4.21, 2.32, 10.3], [8.68, 0.37, 5.48], [9.76, 1.43, 1.65], [7.47, 5.61, 5.84], [1.56, 5.34, 4.7]], "O": [[1.47, 2.41, 1.34], [1.64, 3.8, 6.91], [0.83, 6.28, 8.09], [6.64, 3.27, 9.64], [4.18, 7.91, 0.88], [8.8, 6.9, 7.39], [5.18, 2.57, 7.63], [5.19, 8.01, 3.0], [7.63, 2.92, 7.11], [9.8, 4.21, 1.26], [10.27, 9.68, 7.42], [8.05, 3.27, 4.41], [6.29, 5.0, 3.45], [7.35, 5.2, 1.11], [9.63, 9.78, 3.03], [0.9, 0.05, 10.34], [4.34, 6.72, 9.28], [6.44, 0.73, 0.08], [8.56, 0.27, 8.93], [3.29, 4.03, 3.15], [5.97, 1.54, 4.96], [2.5, 9.58, 7.31], [0.33, 1.66, 6.51], [2.35, 4.72, 0.82], [4.38, 1.22, 2.93], [4.1, 9.08, 9.31]], "Si": [[7.43, 10.05, 9.88], [8.66, 0.19, 1.99], [7.67, 4.85, 4.32], [1.31, 5.4, 6.75], [2.04, 3.69, 4.08], [1.97, 6.9, 3.98], [1.82, 2.26, 6.5], [9.24, 7.27, 3.15], [8.96, 5.48, 0.75], [3.88, 2.55, 8.57], [9.83, 6.68, 8.74], [6.46, 3.5, 8.01], [4.1, 5.53, 8.14], [6.19, 4.42, 1.92], [5.98, 1.5, 3.15], [2.46, 9.27, 5.72], [7.76, 9.79, 4.37], [0.69, 9.46, 3.5], [3.64, 3.96, 0.1], [3.33, 5.22, 2.03], [0.98, 0.85, 1.27], [5.89, 2.22, 0.24], [10.3, 4.84, 4.46], [0.02, 2.96, 1.97], [10.26, 0.17, 6.12], [5.2, 0.09, 5.75], [3.02, 0.89, 3.81]]}}, "density": {"method": "The volume that VASP's r²SCAN+rVV10 gave after the learned potential's quench.", "known_error": "It was 4% from the measured density (root mean square) in 45 oxide glasses and dense films.", "g_per_cm3": 2.7}, "thermal_conductivity": {"method": "Calculated by the harmonic theory of Allen and Feldman, in r²SCAN+rVV10 without spin, by our plane-wave PAW DFT code. That relaxed the cell's atoms again at its volume, to 0.003 eV/Å, and found its force constants by perturbation theory, at 500 eV and Γ. They were interpolated to 4×4×4 wavevectors, with the long-ranged forces of the Born charges. A mode's diffusivity sums its couplings to the others by the heat flux, and we gave that sum's delta function a Gaussian's standard deviation of 1.9 meV, which is four spacings of the lower half of the modes. The modes have Bose–Einstein statistics, and the structure is frozen at every temperature. Anharmonicity, the long free paths of sound waves, any electrons' heat and a film's interfaces are left out.", "known_error": "It usually reads low, and it failed its check on films. For about 55 bulk oxide glasses at room temperature, it gave a median 0.8 of the measured value, and 0.65 to 1.1 for eight in ten. About a quarter of those were measured as diffusivities, which we multiplied by our own heat capacities. For 19 oxide and nitride films the median was 0.8 too, but that range was 0.5 to 1.6, and it predicted the changes between one laboratory's films no better than assuming none. In–Zn and In–Ga–Zn oxides read 0.45 to 0.75, and no oxide of Hf or Zr could be checked. Other temperatures are nearly unchecked, and the cold values can be much lower still, as Si₃N₄'s was at 100 K.", "at_300_k_w_per_m_k": 1.1, "along_x_y_and_z_at_300_k_w_per_m_k": [1.07, 1.1, 1.14], "by_temperature_w_per_m_k": {"100 K": 0.426, "150 K": 0.668, "200 K": 0.853, "250 K": 0.995, "300 K": 1.1, "400 K": 1.25, "500 K": 1.35, "600 K": 1.41}}, "dielectric_response": {"method": "Perturbation theory in r²SCAN+rVV10 by our DFT code, on a shifted 2×2×2 mesh, with the ions' part from the harmonic modes at Γ. One soft mode can dominate that part in a cell.", "known_error": "These weren't themselves checked against measurements. In 356 oxide cells both constants were a median 2% above those of a method in VASP, whose static constant erred by about 25% against measured oxides. That one was 1.6 to 1.8 times too high for five of nine films with much La or Zr, and only 0.4 to 0.6 of the four highest measured constants, those of Nb₂O₅, SrTa₂O₆, LaLuO₃ and a bismuth borate.", "electronic_dielectric_constant": 3.18, "static_dielectric_constant": 6.58, "mean_born_charges_e": {"Al": 2.81, "B": 2.17, "Ca": 2.28, "N": -2.2, "O": -1.86, "Si": 3.2}}, "run_times": ["r²SCAN+rVV10 relaxation, perturbation theory with a field and Allen–Feldman sums in our DFT code (97 atoms): 313 s on 16 vCPUs (AMD EPYC)."]}